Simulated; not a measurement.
{"formula": "CaLa2Au3", "space_group": "P4/mmm", "property": "electric field gradients and quadrupole couplings", "method": {"name": "r²SCAN", "program": "dft", "known_error": "In our tests on 74 crystals, 83 quadrupole couplings of various elements lay typically 10% from the measured ones, and within 25% four times in five, though small ones can be far off."}, "notes": ["Spin–orbit coupling is left out, which can move the gradients at and beside Au. In our tests it moved some heavy elements' by next to nothing, and Bi's in Bi₂Se₃ by over half."], "caution": "Some of these results are doubtful; see the notes after them.", "structure": {"cell": {"a": 3.723, "c": 11.215}, "sites": [["Ca", "1a", 0, 0, 0], ["La", "2g", 0, 0, 0.3272], ["Au", "1d", 0.5, 0.5, 0.5], ["Au", "2h", 0.5, 0.5, 0.1657]], "relaxed_in": "r²SCAN", "starting_structure": "a calculated one from the Alexandria database"}, "values": {"sites": null}, "ground_state": {"method": "r²SCAN", "program": "dft", "energy_above_hull_meV_per_atom": 55, "magnetic_order": "none"}, "notes_on_the_results": {"notes": ["The gradients are for atoms at rest. Vzz is the tensor's principal value of largest size, in 10²¹ V/m², and η its asymmetry. C_Q is the size of eQVzz/h, for ¹⁹⁷Au, which has spin 3/2 and Q = +547 mb (Stone, IAEA, INDC(NDS)-0833, 2021). A site's number counts its element's sites in the structure's order. None is given as a value, since a gradient at Au didn't settle.", "The gradient at Au1 didn't settle, since its Vzz of about −0.97 changes by 0.75 on a coarser mesh of k-points.", "The gradient at Au2 didn't settle, since its Vzz of about −0.26 changes by 0.10 on a coarser mesh of k-points.", "Vzz at other sites: Ca +0.40, La −2.59.", "At another element's site that isn't called unsure, a coarser mesh of k-points may change the gradient by up to a quarter, or by 0.04 × 10²¹ V/m² where it is small."]}, "run_times": {"this_property": ["r²SCAN single point with electric field gradients (6 atoms, 2,420 k-points, 800 eV cutoff): 59 s on 16 vCPUs (Intel Xeon).", "r²SCAN single point with electric field gradients (6 atoms, 1,152 k-points, 800 eV cutoff): 55 s on 4 vCPUs (AMD EPYC).", "Together these used 19 vCPU-minutes."]}}